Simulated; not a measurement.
{"formula": "Rb2NbBr6", "space_group": "I4/mmm", "property": "band gap", "method": {"name": "HSE06, without phonons or spin–orbit coupling", "program": "dft", "known_error": "In our one test on a magnet of a 4d or 5d metal HSE06's gap was about 2 eV wider than the measured one, and in 44 magnetic insulators of 3d metals it missed by 0.7 eV on average."}, "notes": ["Whether the gap is direct is judged in the zone of the magnetic cell, which is twice as large as the crystal's primitive cell and folds its bands.", "An atomic sphere holds only a third to three quarters of a 4d or 5d ion's spin.", "The remaining notes are on the crystal's structure and ground state.", "r²SCAN+rVV10 can choose the wrong magnetic order, or give one to a crystal that really has none."], "values": {"band_gap_eV": 1.45, "gap_type": "direct", "least_direct_gap_eV": 1.45, "sizes_of_the_largest_moments_within_atomic_spheres_μB": {"Nb": 0.69}}, "structure": {"cell": {"a": 7.628, "c": 9.951}, "sites": [["Rb", "4d", 0, 0.5, 0.25], ["Nb", "2a", 0, 0, 0], ["Br", "4e", 0, 0, 0.2544], ["Br", "8h", 0.2412, 0.2412, 0]], "relaxed_in": "r²SCAN+rVV10", "starting_structure": "a guess, made by putting other elements into another crystal's structure, and relaxing or resizing it with learned potentials"}, "ground_state": {"method": "r²SCAN+rVV10", "program": "dft", "energy_above_hull_meV_per_atom": 0, "band_gap_eV": 0.36, "magnetic_order": "antiferromagnetic"}, "run_times": {"this_property": ["HSE06 single point with band energies (18 atoms, 16 k-points, bands at 7 k-points, spin-polarised): 1.8 min on 16 vCPUs (Intel Xeon)."]}}